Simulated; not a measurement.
{"material": "amorphous Ti₀.₉Ta₀.₁O₂.₀₅ on GaN", "family": "amorphous insulators on GaN and silicon carbide", "design": {"channel": "GaN", "host": "Ti", "guest": "Ta", "share": 0.1, "nitrogen": 0}, "what": "one periodic stack of amorphous Ti₀.₉Ta₀.₁O₂.₀₅ and GaN(0001), with two interfaces", "formula": "Ga120Ta4Ti32H18N120O83", "method": "Quenched from the melt with the learned potential PET-MAD, and partly relaxed in r²SCAN with the channel's inner planes held. The barriers use this stack's line-up, HSE06 edges for the channel, and dielectric-dependent PBE0 edges for the vibrating glass. The channel is two mirrored halves, whose backs are capped with hydrogen and face each other across a gap.", "check_against_measurements": {"summary": "Barriers for holes were compared with 18 photoemission values from three groups, mostly of simple oxides on GaN. A change of insulator within one group's values was 0.63 eV off, against 1.03 eV for predicting no change, but among the metal oxides alone it was hardly better than predicting no change. Barriers for electrons failed the same check (1.6 eV off, no better than no change), and oxynitrides, the interface's own dipole and the other properties are unchecked.", "properties": {"barrier for holes": {"bar": "missed, with an error in a change of 0.63 eV, where 0.5 was allowed and predicting no change gives 1.03", "least_change_taken_as_resolved": "0.65 eV"}}, "failed": {"barrier for electrons": "an error in a change of 1.63 eV, against a bar of 0.50 and 1.60 for predicting no change"}}, "known_limit": "Against 12 measured cases on GaN and SiC, ten of this method's conduction edges were within about 0.8 eV, as often high as low. MgO's was about 3 eV too low, and that of an oxide of Al and Ti 1.5 eV too high. So a change in the barrier for electrons between insulators was no better than predicting none.", "caveats": ["By our own rule, a cell is partly crystallised if its cations' strongest Bragg peak is over half a perfect crystal's. Glassy ones have 0.15 to 0.4 of it, and some lie between.", "The hybrid's gaps of these glasses can miss those of real films by about 2 eV either way. Silica's is 9.9 eV against a measured 8.9 (Afanas'ev and Stesmans, 2000), and MgO's barriers on GaN are 2.3 eV for holes and 0.1 for electrons, against a measured 1.2 and 2.8 (Supardan and colleagues, 2019)."], "against_photoemission": "This very pair wasn't compared. In the check's TiO₂ on GaN, the insulator's conduction edge over the channel's valence edge is 0.53 eV above one group's measured value, and the barrier for holes is 0.34 eV above one group's measured value. This design may miss by another amount.", "quench_ps": 14.1, "partly_crystallised": false, "strongest_bragg_peak_of_the_cations": 0.252, "barriers_ev": {"electrons": 0.585, "holes": 0.915}, "r2scan_gap_at_one_k_point_ev": 2.287, "largest_force_left_ev_angstrom": 0.241, "structure_from_learned_potential": {"lattice_angstrom": [[9.567, 5.524, 0.0], [-9.567, 5.524, 0.0], [0.0, 0.0, 46.042]], "sites_fractional": [["Ga", 0.9962, 0.495, 0.6099], ["Ga", 0.1664, 0.8394, 0.611], ["Ga", 0.9943, 0.9972, 0.609], ["Ga", 0.1665, 0.3328, 0.6065], ["Ga", 0.3325, 0.6652, 0.6087], ["Ga", 0.334, 0.1671, 0.61], ["Ga", 0.4952, 0.4974, 0.6101], ["Ga", 0.6642, 0.8352, 0.6075], ["Ga", 0.4959, 0.9995, 0.6085], ["Ga", 0.6637, 0.3338, 0.6086], ["Ga", 0.8348, 0.6678, 0.6079], ["Ga", 0.8326, 0.1663, 0.6082], ["N", 0.1634, 0.6674, 0.5979], ["N", 0.3319, 0.0013, 0.5947], ["N", 0.165, 0.1633, 0.5961], ["N", 0.3327, 0.5004, 0.5942], ["N", 0.4959, 0.8331, 0.5944], ["N", 0.4979, 0.334, 0.5949], ["N", 0.6642, 0.6655, 0.5965], ["N", 0.8309, 0.9999, 0.5937], ["N", 0.6644, 0.1664, 0.596], ["N", 0.8329, 0.4982, 0.5948], ["N", 0.0006, 0.8347, 0.595], ["N", 0.9991, 0.3333, 0.5943], ["Ga", 0.166, 0.6671, 0.554], ["Ga", 0.333, 0.0002, 0.553], ["Ga", 0.1667, 0.1655, 0.5532], ["Ga", 0.334, 0.5005, 0.5525], ["Ga", 0.4994, 0.8335, 0.5526], ["Ga", 0.4995, 0.3333, 0.553], ["Ga", 0.666, 0.6661, 0.5533], ["Ga", 0.8334, 0.0002, 0.5523], ["Ga", 0.6663, 0.1665, 0.5532], ["Ga", 0.8335, 0.4994, 0.5528], ["Ga", 0.0008, 0.8339, 0.553], ["Ga", 0.9996, 0.3336, 0.5525], ["N", 0.0, 0.5, 0.5391], ["N", 0.1667, 0.8333, 0.5391], ["N", 0.0, 0.0, 0.5391], ["N", 0.1667, 0.3333, 0.5391], ["N", 0.3333, 0.6667, 0.5391], ["N", 0.3333, 0.1667, 0.5391], ["N", 0.5, 0.5, 0.5391], ["N", 0.6667, 0.8333, 0.5391], ["N", 0.5, 0.0, 0.5391], ["N", 0.6667, 0.3333, 0.5391], ["N", 0.8333, 0.6667, 0.5391], ["N", 0.8333, 0.1667, 0.5391], ["Ga", 0.0, 0.5, 0.4966], ["Ga", 0.1667, 0.8333, 0.4966], ["Ga", 0.0, 0.0, 0.4966], ["Ga", 0.1667, 0.3333, 0.4966], ["Ga", 0.3333, 0.6667, 0.4966], ["Ga", 0.3333, 0.1667, 0.4966], ["Ga", 0.5, 0.5, 0.4966], ["Ga", 0.6667, 0.8333, 0.4966], ["Ga", 0.5, 0.0, 0.4966], ["Ga", 0.6667, 0.3333, 0.4966], ["Ga", 0.8333, 0.6667, 0.4966], ["Ga", 0.8333, 0.1667, 0.4966], ["N", 0.1667, 0.6667, 0.4827], ["N", 0.3333, 1.0, 0.4827], ["N", 0.1667, 0.1667, 0.4827], ["N", 0.3333, 0.5, 0.4827], ["N", 0.5, 0.8333, 0.4827], ["N", 0.5, 0.3333, 0.4827], ["N", 0.6667, 0.6667, 0.4827], ["N", 0.8333, 1.0, 0.4827], ["N", 0.6667, 0.1667, 0.4827], ["N", 0.8333, 0.5, 0.4827], ["N", 0.0, 0.8333, 0.4827], ["N", 1.0, 0.3333, 0.4827], ["Ga", 0.1667, 0.6667, 0.4402], ["Ga", 0.3333, 1.0, 0.4402], ["Ga", 0.1667, 0.1667, 0.4402], ["Ga", 0.3333, 0.5, 0.4402], ["Ga", 0.5, 0.8333, 0.4402], ["Ga", 0.5, 0.3333, 0.4402], ["Ga", 0.6667, 0.6667, 0.4402], ["Ga", 0.8333, 1.0, 0.4402], ["Ga", 0.6667, 0.1667, 0.4402], ["Ga", 0.8333, 0.5, 0.4402], ["Ga", 0.0, 0.8333, 0.4402], ["Ga", 1.0, 0.3333, 0.4402], ["N", 0.0, 0.5, 0.4263], ["N", 0.1667, 0.8333, 0.4263], ["N", 0.0, 0.0, 0.4263], ["N", 0.1667, 0.3333, 0.4263], ["N", 0.3333, 0.6667, 0.4263], ["N", 0.3333, 0.1667, 0.4263], ["N", 0.5, 0.5, 0.4263], ["N", 0.6667, 0.8333, 0.4263], ["N", 0.5, 0.0, 0.4263], ["N", 0.6667, 0.3333, 0.4263], ["N", 0.8333, 0.6667, 0.4263], ["N", 0.8333, 0.1667, 0.4263], ["Ga", 0.0, 0.5, 0.3838], ["Ga", 0.1667, 0.8333, 0.3838], ["Ga", 0.0, 0.0, 0.3838], ["Ga", 0.1667, 0.3333, 0.3838], ["Ga", 0.3333, 0.6667, 0.3838], ["Ga", 0.3333, 0.1667, 0.3838], ["Ga", 0.5, 0.5, 0.3838], ["Ga", 0.6667, 0.8333, 0.3838], ["Ga", 0.5, 0.0, 0.3838], ["Ga", 0.6667, 0.3333, 0.3838], ["Ga", 0.8333, 0.6667, 0.3838], ["Ga", 0.8333, 0.1667, 0.3838], ["N", 0.1667, 0.6667, 0.3699], ["N", 0.3333, 1.0, 0.3699], ["N", 0.1667, 0.1667, 0.3699], ["N", 0.3333, 0.5, 0.3699], ["N", 0.5, 0.8333, 0.3699], ["N", 0.5, 0.3333, 0.3699], ["N", 0.6667, 0.6667, 0.3699], ["N", 0.8333, 1.0, 0.3699], ["N", 0.6667, 0.1667, 0.3699], ["N", 0.8333, 0.5, 0.3699], ["N", 0.0, 0.8333, 0.3699], ["N", 1.0, 0.3333, 0.3699], ["H", 0.3333, 1.0, 0.3477], ["H", 0.1667, 0.1667, 0.3477], ["H", 0.3333, 0.5, 0.3477], ["H", 0.5, 0.8333, 0.3477], ["H", 0.6667, 0.6667, 0.3477], ["H", 0.6667, 0.1667, 0.3477], ["H", 0.8333, 0.5, 0.3477], ["H", 0.0, 0.8333, 0.3477], ["H", 1.0, 0.3333, 0.3477], ["Ga", 0.9971, 0.5007, 0.0014], ["Ga", 0.1717, 0.8404, 0.0002], ["Ga", 0.9999, 0.0045, 0.0005], ["Ga", 0.1664, 0.3401, 0.9985], ["Ga", 0.3355, 0.6694, 0.0018], ["Ga", 0.3382, 0.1704, 0.0001], ["Ga", 0.4968, 0.5013, 0.001], ["Ga", 0.6661, 0.8356, 0.0014], ["Ga", 0.503, 0.0028, 0.9998], ["Ga", 0.6674, 0.3421, 0.001], ["Ga", 0.8312, 0.6717, 0.9984], ["Ga", 0.8356, 0.1716, 0.0005], ["N", 0.1666, 0.6696, 0.0131], ["N", 0.3381, 0.0052, 0.0148], ["N", 0.1687, 0.1718, 0.012], ["N", 0.3308, 0.5012, 0.0148], ["N", 0.5013, 0.8371, 0.015], ["N", 0.4993, 0.3367, 0.0152], ["N", 0.6655, 0.6678, 0.0138], ["N", 0.833, 0.0034, 0.0144], ["N", 0.6682, 0.1729, 0.013], ["N", 0.8347, 0.5091, 0.0145], ["N", 0.0006, 0.8364, 0.0129], ["N", 0.0016, 0.3366, 0.0149], ["Ga", 0.1666, 0.6671, 0.0562], ["Ga", 0.3344, 0.0009, 0.0566], ["Ga", 0.1675, 0.168, 0.0556], ["Ga", 0.3327, 0.4995, 0.0567], ["Ga", 0.5004, 0.8341, 0.0569], ["Ga", 0.4998, 0.3335, 0.0568], ["Ga", 0.6668, 0.6664, 0.0563], ["Ga", 0.8334, 0.0006, 0.0566], ["Ga", 0.6668, 0.1674, 0.056], ["Ga", 0.8335, 0.5016, 0.0565], ["Ga", 0.9998, 0.8331, 0.0558], ["Ga", 0.0007, 0.3337, 0.0566], ["N", 0.0, 0.5, 0.0703], ["N", 0.1667, 0.8333, 0.0703], ["N", 0.0, 0.0, 0.0703], ["N", 0.1667, 0.3333, 0.0703], ["N", 0.3333, 0.6667, 0.0703], ["N", 0.3333, 0.1667, 0.0703], ["N", 0.5, 0.5, 0.0703], ["N", 0.6667, 0.8333, 0.0703], ["N", 0.5, 0.0, 0.0703], ["N", 0.6667, 0.3333, 0.0703], ["N", 0.8333, 0.6667, 0.0703], ["N", 0.8333, 0.1667, 0.0703], ["Ga", 0.0, 0.5, 0.1128], ["Ga", 0.1667, 0.8333, 0.1128], ["Ga", 0.0, 0.0, 0.1128], ["Ga", 0.1667, 0.3333, 0.1128], ["Ga", 0.3333, 0.6667, 0.1128], ["Ga", 0.3333, 0.1667, 0.1128], ["Ga", 0.5, 0.5, 0.1128], ["Ga", 0.6667, 0.8333, 0.1128], ["Ga", 0.5, 0.0, 0.1128], ["Ga", 0.6667, 0.3333, 0.1128], ["Ga", 0.8333, 0.6667, 0.1128], ["Ga", 0.8333, 0.1667, 0.1128], ["N", 0.1667, 0.6667, 0.1267], ["N", 0.3333, 1.0, 0.1267], ["N", 0.1667, 0.1667, 0.1267], ["N", 0.3333, 0.5, 0.1267], ["N", 0.5, 0.8333, 0.1267], ["N", 0.5, 0.3333, 0.1267], ["N", 0.6667, 0.6667, 0.1267], ["N", 0.8333, 1.0, 0.1267], ["N", 0.6667, 0.1667, 0.1267], ["N", 0.8333, 0.5, 0.1267], ["N", 0.0, 0.8333, 0.1267], ["N", 1.0, 0.3333, 0.1267], ["Ga", 0.1667, 0.6667, 0.1692], ["Ga", 0.3333, 1.0, 0.1692], ["Ga", 0.1667, 0.1667, 0.1692], ["Ga", 0.3333, 0.5, 0.1692], ["Ga", 0.5, 0.8333, 0.1692], ["Ga", 0.5, 0.3333, 0.1692], ["Ga", 0.6667, 0.6667, 0.1692], ["Ga", 0.8333, 1.0, 0.1692], ["Ga", 0.6667, 0.1667, 0.1692], ["Ga", 0.8333, 0.5, 0.1692], ["Ga", 0.0, 0.8333, 0.1692], ["Ga", 1.0, 0.3333, 0.1692], ["N", 0.0, 0.5, 0.1831], ["N", 0.1667, 0.8333, 0.1831], ["N", 0.0, 0.0, 0.1831], ["N", 0.1667, 0.3333, 0.1831], ["N", 0.3333, 0.6667, 0.1831], ["N", 0.3333, 0.1667, 0.1831], ["N", 0.5, 0.5, 0.1831], ["N", 0.6667, 0.8333, 0.1831], ["N", 0.5, 0.0, 0.1831], ["N", 0.6667, 0.3333, 0.1831], ["N", 0.8333, 0.6667, 0.1831], ["N", 0.8333, 0.1667, 0.1831], ["Ga", 0.0, 0.5, 0.2256], ["Ga", 0.1667, 0.8333, 0.2256], ["Ga", 0.0, 0.0, 0.2256], ["Ga", 0.1667, 0.3333, 0.2256], ["Ga", 0.3333, 0.6667, 0.2256], ["Ga", 0.3333, 0.1667, 0.2256], ["Ga", 0.5, 0.5, 0.2256], ["Ga", 0.6667, 0.8333, 0.2256], ["Ga", 0.5, 0.0, 0.2256], ["Ga", 0.6667, 0.3333, 0.2256], ["Ga", 0.8333, 0.6667, 0.2256], ["Ga", 0.8333, 0.1667, 0.2256], ["N", 0.1667, 0.6667, 0.2395], ["N", 0.3333, 1.0, 0.2395], ["N", 0.1667, 0.1667, 0.2395], ["N", 0.3333, 0.5, 0.2395], ["N", 0.5, 0.8333, 0.2395], ["N", 0.5, 0.3333, 0.2395], ["N", 0.6667, 0.6667, 0.2395], ["N", 0.8333, 1.0, 0.2395], ["N", 0.6667, 0.1667, 0.2395], ["N", 0.8333, 0.5, 0.2395], ["N", 0.0, 0.8333, 0.2395], ["N", 1.0, 0.3333, 0.2395], ["H", 0.3333, 1.0, 0.2617], ["H", 0.1667, 0.1667, 0.2617], ["H", 0.3333, 0.5, 0.2617], ["H", 0.5, 0.8333, 0.2617], ["H", 0.6667, 0.6667, 0.2617], ["H", 0.6667, 0.1667, 0.2617], ["H", 0.8333, 0.5, 0.2617], ["H", 0.0, 0.8333, 0.2617], ["H", 1.0, 0.3333, 0.2617], ["O", 0.1934, 0.8943, 0.6497], ["Ti", 0.9073, 0.074, 0.7286], ["O", 0.6679, 0.8323, 0.961], ["O", 0.1934, 0.1247, 0.8686], ["O", 0.1417, 0.7549, 0.8752], ["O", 0.3653, 0.2365, 0.7511], ["O", 0.6057, 0.9628, 0.8036], ["O", 0.4703, 0.9804, 0.6487], ["O", 0.6325, 0.9589, 0.6953], ["O", 0.063, 0.0848, 0.7411], ["O", 0.4872, 0.6872, 0.6947], ["O", 0.4733, 0.6665, 0.9154], ["O", 0.6469, 0.0954, 0.8942], ["Ti", 0.8413, 0.5076, 0.9365], ["O", 0.0397, 0.8659, 0.8436], ["Ti", 0.1139, 0.9462, 0.8818], ["O", 0.1786, 0.4598, 0.6926], ["O", 0.8093, 0.8975, 0.7053], ["Ti", 0.5116, 0.3303, 0.6746], ["O", 0.4086, 0.4093, 0.7019], ["O", 0.7391, 0.9232, 0.9115], ["Ti", 0.3319, 0.5074, 0.9327], ["O", 0.8697, 0.878, 0.7969], ["O", 0.7153, 0.5574, 0.7987], ["Ti", 0.351, 0.5199, 0.6744], ["Ti", 0.9655, 0.3426, 0.8323], ["Ti", 0.7808, 0.9871, 0.8116], ["O", 0.369, 0.4168, 0.8266], ["O", 0.6662, 0.3604, 0.6484], ["O", 0.8217, 0.6917, 0.9566], ["O", 0.6895, 0.4819, 0.6945], ["Ti", 0.5273, 0.2282, 0.7652], ["Ti", 0.0135, 0.6702, 0.8441], ["O", 0.154, 0.1014, 0.8098], ["Ta", 0.8136, 0.5477, 0.7302], ["O", 0.6764, 0.1858, 0.7624], ["O", 0.0909, 0.2867, 0.8416], ["Ti", 0.3139, 0.8536, 0.7341], ["O", 0.9535, 0.8825, 0.9042], ["Ti", 0.839, 0.5163, 0.6669], ["O", 0.4614, 0.4729, 0.9616], ["Ti", 0.4626, 0.4412, 0.7396], ["O", 0.9208, 0.2345, 0.7418], ["Ti", 0.3556, 0.9991, 0.939], ["O", 0.0581, 0.4271, 0.7873], ["O", 0.9662, 0.4522, 0.6506], ["O", 0.3708, 0.6707, 0.9623], ["Ti", 0.5029, 0.8111, 0.9388], ["O", 0.6698, 0.4523, 0.9117], ["Ti", 0.4963, 0.8471, 0.6709], ["O", 0.0036, 0.6557, 0.9235], ["Ti", 0.5839, 0.9896, 0.7664], ["O", 0.6141, 0.3056, 0.8578], ["O", 0.8801, 0.1662, 0.8019], ["Ti", 0.211, 0.0609, 0.7436], ["O", 0.8569, 0.1681, 0.6476], ["O", 0.1699, 0.3494, 0.6464], ["O", 0.4227, 0.0176, 0.7583], ["O", 0.9553, 0.4686, 0.9624], ["Ta", 0.5011, 0.3496, 0.9355], ["O", 0.6575, 0.869, 0.6466], ["O", 0.3096, 0.6557, 0.8043], ["O", 0.4611, 0.4669, 0.6496], ["Ti", 0.8799, 0.3092, 0.7715], ["Ti", 0.6648, 0.2767, 0.8924], ["O", 0.3658, 0.477, 0.7662], ["Ti", 0.1429, 0.6176, 0.7906], ["O", 0.6179, 0.4106, 0.7472], ["O", 0.6682, 0.3956, 0.9629], ["O", 0.8665, 0.192, 0.9612], ["O", 0.0658, 0.5358, 0.8364], ["O", 0.8619, 0.7111, 0.7495], ["Ti", 0.7298, 0.6985, 0.7797], ["O", 0.3659, 0.1733, 0.6497], ["O", 0.5053, 0.9808, 0.9597], ["Ti", 0.3314, 0.0036, 0.6734], ["O", 0.6086, 0.6481, 0.7422], ["Ti", 0.4057, 0.5609, 0.8019], ["O", 0.2143, 0.8825, 0.9618], ["O", 0.9652, 0.2051, 0.9078], ["O", 0.8429, 0.3666, 0.915], ["O", 0.9452, 0.586, 0.7005], ["Ti", 0.8265, 0.9997, 0.6677], ["Ta", 0.8053, 0.0857, 0.8861], ["O", 0.9618, 0.1626, 0.6923], ["O", 0.474, 0.8292, 0.7428], ["O", 0.5858, 0.7044, 0.7996], ["Ti", 0.0339, 0.3345, 0.67], ["O", 0.1593, 0.3733, 0.9584], ["Ti", 0.9829, 0.3266, 0.9384], ["O", 0.5372, 0.2754, 0.8009], ["O", 0.4797, 0.1864, 0.6953], ["O", 0.9718, 0.9939, 0.9604], ["O", 0.9454, 0.9724, 0.6476], ["O", 0.0608, 0.7241, 0.8046], ["Ti", 0.0554, 0.9142, 0.8042], ["O", 0.2352, 0.9689, 0.713], ["O", 0.5002, 0.1927, 0.915], ["O", 0.866, 0.6599, 0.6467], ["Ti", 0.2204, 0.2405, 0.8376], ["O", 0.8329, 0.5598, 0.8491], ["O", 0.2408, 0.9796, 0.9088], ["Ti", 0.6996, 0.4112, 0.8248], ["O", 0.8492, 0.2609, 0.8619], ["O", 0.803, 0.993, 0.8503], ["Ta", 0.8416, 0.8592, 0.9373], ["O", 0.3511, 0.8486, 0.6942], ["O", 0.1558, 0.9315, 0.7707], ["Ti", 0.1747, 0.6957, 0.91], ["O", 0.8799, 0.4592, 0.7538], ["O", 0.3602, 0.8353, 0.9187], ["O", 0.813, 0.3563, 0.8101], ["O", 0.38, 0.1774, 0.9605], ["O", 0.1804, 0.5327, 0.9145], ["O", 0.37, 0.3809, 0.9138], ["Ti", 0.6241, 0.8085, 0.7224], ["O", 0.734, 0.9591, 0.753], ["O", 0.1915, 0.702, 0.7535], ["O", 0.3615, 0.6615, 0.6484]]}, "structure_after_r2scan": {"lattice_angstrom": [[9.567, 5.524, 0.0], [-9.567, 5.524, 0.0], [0.0, 0.0, 46.042]], "sites_fractional": [["Ga", 0.9985, 0.4953, 0.6101], ["Ga", 0.1683, 0.8397, 0.611], ["Ga", 0.9967, 0.9977, 0.6097], ["Ga", 0.1681, 0.3326, 0.607], ["Ga", 0.335, 0.6649, 0.6087], ["Ga", 0.3367, 0.1673, 0.6103], ["Ga", 0.4972, 0.4967, 0.6103], ["Ga", 0.6672, 0.836, 0.6075], ["Ga", 0.4979, 0.9995, 0.6083], ["Ga", 0.6664, 0.3343, 0.609], ["Ga", 0.8365, 0.6671, 0.6091], ["Ga", 0.8355, 0.1667, 0.6088], ["N", 0.1659, 0.6677, 0.598], ["N", 0.3337, 0.0015, 0.5947], ["N", 0.1673, 0.1636, 0.5964], ["N", 0.3347, 0.4998, 0.5944], ["N", 0.4984, 0.8331, 0.5945], ["N", 0.5005, 0.3339, 0.5952], ["N", 0.6665, 0.6655, 0.5969], ["N", 0.834, 0.0008, 0.594], ["N", 0.6672, 0.167, 0.5962], ["N", 0.8352, 0.499, 0.5952], ["N", 0.0013, 0.8342, 0.5956], ["N", 0.0013, 0.3337, 0.5945], ["Ga", 0.1663, 0.6671, 0.554], ["Ga", 0.3331, 0.0003, 0.553], ["Ga", 0.1669, 0.1655, 0.5534], ["Ga", 0.3341, 0.5003, 0.5526], ["Ga", 0.4997, 0.8335, 0.5526], ["Ga", 0.4998, 0.3333, 0.5531], ["Ga", 0.6664, 0.666, 0.5536], ["Ga", 0.8339, 0.0005, 0.5525], ["Ga", 0.6668, 0.1668, 0.5533], ["Ga", 0.8337, 0.4997, 0.5531], ["Ga", 0.0005, 0.8337, 0.5533], ["Ga", 0.9999, 0.3336, 0.5526], ["N", 0.0, 0.5, 0.5391], ["N", 0.1667, 0.8333, 0.5391], ["N", 0.0, 0.0, 0.5391], ["N", 0.1667, 0.3333, 0.5391], ["N", 0.3333, 0.6667, 0.5391], ["N", 0.3333, 0.1667, 0.5391], ["N", 0.5, 0.5, 0.5391], ["N", 0.6667, 0.8333, 0.5391], ["N", 0.5, 0.0, 0.5391], ["N", 0.6667, 0.3333, 0.5391], ["N", 0.8333, 0.6667, 0.5391], ["N", 0.8333, 0.1667, 0.5391], ["Ga", 0.0, 0.5, 0.4966], ["Ga", 0.1667, 0.8333, 0.4966], ["Ga", 0.0, 0.0, 0.4966], ["Ga", 0.1667, 0.3333, 0.4966], ["Ga", 0.3333, 0.6667, 0.4966], ["Ga", 0.3333, 0.1667, 0.4966], ["Ga", 0.5, 0.5, 0.4966], ["Ga", 0.6667, 0.8333, 0.4966], ["Ga", 0.5, 0.0, 0.4966], ["Ga", 0.6667, 0.3333, 0.4966], ["Ga", 0.8333, 0.6667, 0.4966], ["Ga", 0.8333, 0.1667, 0.4966], ["N", 0.1667, 0.6667, 0.4827], ["N", 0.3333, 1.0, 0.4827], ["N", 0.1667, 0.1667, 0.4827], ["N", 0.3333, 0.5, 0.4827], ["N", 0.5, 0.8333, 0.4827], ["N", 0.5, 0.3333, 0.4827], ["N", 0.6667, 0.6667, 0.4827], ["N", 0.8333, 1.0, 0.4827], ["N", 0.6667, 0.1667, 0.4827], ["N", 0.8333, 0.5, 0.4827], ["N", 0.0, 0.8333, 0.4827], ["N", 1.0, 0.3333, 0.4827], ["Ga", 0.1667, 0.6667, 0.4402], ["Ga", 0.3333, 1.0, 0.4402], ["Ga", 0.1667, 0.1667, 0.4402], ["Ga", 0.3333, 0.5, 0.4402], ["Ga", 0.5, 0.8333, 0.4402], ["Ga", 0.5, 0.3333, 0.4402], ["Ga", 0.6667, 0.6667, 0.4402], ["Ga", 0.8333, 1.0, 0.4402], ["Ga", 0.6667, 0.1667, 0.4402], ["Ga", 0.8333, 0.5, 0.4402], ["Ga", 0.0, 0.8333, 0.4402], ["Ga", 1.0, 0.3333, 0.4402], ["N", 0.0, 0.5, 0.4263], ["N", 0.1667, 0.8333, 0.4263], ["N", 0.0, 0.0, 0.4263], ["N", 0.1667, 0.3333, 0.4263], ["N", 0.3333, 0.6667, 0.4263], ["N", 0.3333, 0.1667, 0.4263], ["N", 0.5, 0.5, 0.4263], ["N", 0.6667, 0.8333, 0.4263], ["N", 0.5, 0.0, 0.4263], ["N", 0.6667, 0.3333, 0.4263], ["N", 0.8333, 0.6667, 0.4263], ["N", 0.8333, 0.1667, 0.4263], ["Ga", 0.0, 0.5, 0.3838], ["Ga", 0.1667, 0.8333, 0.3838], ["Ga", 0.0, 0.0, 0.3838], ["Ga", 0.1667, 0.3333, 0.3838], ["Ga", 0.3333, 0.6667, 0.3838], ["Ga", 0.3333, 0.1667, 0.3838], ["Ga", 0.5, 0.5, 0.3838], ["Ga", 0.6667, 0.8333, 0.3838], ["Ga", 0.5, 0.0, 0.3838], ["Ga", 0.6667, 0.3333, 0.3838], ["Ga", 0.8333, 0.6667, 0.3838], ["Ga", 0.8333, 0.1667, 0.3838], ["N", 0.1667, 0.6667, 0.3699], ["N", 0.3333, 1.0, 0.3699], ["N", 0.1667, 0.1667, 0.3699], ["N", 0.3333, 0.5, 0.3699], ["N", 0.5, 0.8333, 0.3699], ["N", 0.5, 0.3333, 0.3699], ["N", 0.6667, 0.6667, 0.3699], ["N", 0.8333, 1.0, 0.3699], ["N", 0.6667, 0.1667, 0.3699], ["N", 0.8333, 0.5, 0.3699], ["N", 0.0, 0.8333, 0.3699], ["N", 1.0, 0.3333, 0.3699], ["H", 0.3333, 1.0, 0.3477], ["H", 0.1667, 0.1667, 0.3477], ["H", 0.3333, 0.5, 0.3477], ["H", 0.5, 0.8333, 0.3477], ["H", 0.6667, 0.6667, 0.3477], ["H", 0.6667, 0.1667, 0.3477], ["H", 0.8333, 0.5, 0.3477], ["H", 0.0, 0.8333, 0.3477], ["H", 1.0, 0.3333, 0.3477], ["Ga", 0.9969, 0.4979, 0.0011], ["Ga", 0.1696, 0.8379, 0.0005], ["Ga", 0.9981, 0.0006, 0.0003], ["Ga", 0.1657, 0.336, 0.999], ["Ga", 0.3343, 0.6654, 0.0019], ["Ga", 0.3381, 0.167, 0.9999], ["Ga", 0.4963, 0.4976, 0.0007], ["Ga", 0.665, 0.8322, 0.0001], ["Ga", 0.5005, 0.9981, 0.9992], ["Ga", 0.6667, 0.3386, 0.0012], ["Ga", 0.8313, 0.6678, 0.9984], ["Ga", 0.8352, 0.1689, 0.0007], ["N", 0.1664, 0.6675, 0.013], ["N", 0.3374, 0.0017, 0.0148], ["N", 0.1679, 0.1676, 0.012], ["N", 0.3309, 0.498, 0.0149], ["N", 0.5008, 0.8335, 0.0146], ["N", 0.4989, 0.3339, 0.0152], ["N", 0.6654, 0.6652, 0.0134], ["N", 0.8314, 0.9997, 0.0142], ["N", 0.6664, 0.1685, 0.0128], ["N", 0.8345, 0.5058, 0.0145], ["N", 0.9989, 0.8334, 0.0132], ["N", 0.0015, 0.3345, 0.015], ["Ga", 0.1665, 0.6668, 0.0561], ["Ga", 0.3345, 0.0007, 0.0565], ["Ga", 0.1673, 0.1673, 0.0556], ["Ga", 0.3328, 0.4991, 0.0567], ["Ga", 0.5006, 0.8339, 0.0566], ["Ga", 0.4996, 0.3333, 0.0568], ["Ga", 0.6667, 0.6662, 0.056], ["Ga", 0.8328, 0.9999, 0.0564], ["Ga", 0.6662, 0.1667, 0.0558], ["Ga", 0.8335, 0.5014, 0.0565], ["Ga", 0.9994, 0.8328, 0.0559], ["Ga", 0.0007, 0.3335, 0.0567], ["N", 0.0, 0.5, 0.0703], ["N", 0.1667, 0.8333, 0.0703], ["N", 0.0, 0.0, 0.0703], ["N", 0.1667, 0.3333, 0.0703], ["N", 0.3333, 0.6667, 0.0703], ["N", 0.3333, 0.1667, 0.0703], ["N", 0.5, 0.5, 0.0703], ["N", 0.6667, 0.8333, 0.0703], ["N", 0.5, 0.0, 0.0703], ["N", 0.6667, 0.3333, 0.0703], ["N", 0.8333, 0.6667, 0.0703], ["N", 0.8333, 0.1667, 0.0703], ["Ga", 0.0, 0.5, 0.1128], ["Ga", 0.1667, 0.8333, 0.1128], ["Ga", 0.0, 0.0, 0.1128], ["Ga", 0.1667, 0.3333, 0.1128], ["Ga", 0.3333, 0.6667, 0.1128], ["Ga", 0.3333, 0.1667, 0.1128], ["Ga", 0.5, 0.5, 0.1128], ["Ga", 0.6667, 0.8333, 0.1128], ["Ga", 0.5, 0.0, 0.1128], ["Ga", 0.6667, 0.3333, 0.1128], ["Ga", 0.8333, 0.6667, 0.1128], ["Ga", 0.8333, 0.1667, 0.1128], ["N", 0.1667, 0.6667, 0.1267], ["N", 0.3333, 1.0, 0.1267], ["N", 0.1667, 0.1667, 0.1267], ["N", 0.3333, 0.5, 0.1267], ["N", 0.5, 0.8333, 0.1267], ["N", 0.5, 0.3333, 0.1267], ["N", 0.6667, 0.6667, 0.1267], ["N", 0.8333, 1.0, 0.1267], ["N", 0.6667, 0.1667, 0.1267], ["N", 0.8333, 0.5, 0.1267], ["N", 0.0, 0.8333, 0.1267], ["N", 1.0, 0.3333, 0.1267], ["Ga", 0.1667, 0.6667, 0.1692], ["Ga", 0.3333, 1.0, 0.1692], ["Ga", 0.1667, 0.1667, 0.1692], ["Ga", 0.3333, 0.5, 0.1692], ["Ga", 0.5, 0.8333, 0.1692], ["Ga", 0.5, 0.3333, 0.1692], ["Ga", 0.6667, 0.6667, 0.1692], ["Ga", 0.8333, 1.0, 0.1692], ["Ga", 0.6667, 0.1667, 0.1692], ["Ga", 0.8333, 0.5, 0.1692], ["Ga", 0.0, 0.8333, 0.1692], ["Ga", 1.0, 0.3333, 0.1692], ["N", 0.0, 0.5, 0.1831], ["N", 0.1667, 0.8333, 0.1831], ["N", 0.0, 0.0, 0.1831], ["N", 0.1667, 0.3333, 0.1831], ["N", 0.3333, 0.6667, 0.1831], ["N", 0.3333, 0.1667, 0.1831], ["N", 0.5, 0.5, 0.1831], ["N", 0.6667, 0.8333, 0.1831], ["N", 0.5, 0.0, 0.1831], ["N", 0.6667, 0.3333, 0.1831], ["N", 0.8333, 0.6667, 0.1831], ["N", 0.8333, 0.1667, 0.1831], ["Ga", 0.0, 0.5, 0.2256], ["Ga", 0.1667, 0.8333, 0.2256], ["Ga", 0.0, 0.0, 0.2256], ["Ga", 0.1667, 0.3333, 0.2256], ["Ga", 0.3333, 0.6667, 0.2256], ["Ga", 0.3333, 0.1667, 0.2256], ["Ga", 0.5, 0.5, 0.2256], ["Ga", 0.6667, 0.8333, 0.2256], ["Ga", 0.5, 0.0, 0.2256], ["Ga", 0.6667, 0.3333, 0.2256], ["Ga", 0.8333, 0.6667, 0.2256], ["Ga", 0.8333, 0.1667, 0.2256], ["N", 0.1667, 0.6667, 0.2395], ["N", 0.3333, 1.0, 0.2395], ["N", 0.1667, 0.1667, 0.2395], ["N", 0.3333, 0.5, 0.2395], ["N", 0.5, 0.8333, 0.2395], ["N", 0.5, 0.3333, 0.2395], ["N", 0.6667, 0.6667, 0.2395], ["N", 0.8333, 1.0, 0.2395], ["N", 0.6667, 0.1667, 0.2395], ["N", 0.8333, 0.5, 0.2395], ["N", 0.0, 0.8333, 0.2395], ["N", 1.0, 0.3333, 0.2395], ["H", 0.3333, 1.0, 0.2617], ["H", 0.1667, 0.1667, 0.2617], ["H", 0.3333, 0.5, 0.2617], ["H", 0.5, 0.8333, 0.2617], ["H", 0.6667, 0.6667, 0.2617], ["H", 0.6667, 0.1667, 0.2617], ["H", 0.8333, 0.5, 0.2617], ["H", 0.0, 0.8333, 0.2617], ["H", 1.0, 0.3333, 0.2617], ["O", 0.195, 0.894, 0.6497], ["Ti", 0.9197, 0.0812, 0.7304], ["O", 0.6601, 0.8195, 0.9597], ["O", 0.1994, 0.1331, 0.8648], ["O", 0.1482, 0.795, 0.8743], ["O", 0.3757, 0.2381, 0.7509], ["O", 0.5767, 0.9495, 0.802], ["O", 0.4744, 0.9801, 0.6484], ["O", 0.6367, 0.9589, 0.695], ["O", 0.0731, 0.0754, 0.7399], ["O", 0.4968, 0.6883, 0.694], ["O", 0.4583, 0.6546, 0.9143], ["O", 0.6349, 0.0735, 0.8964], ["Ti", 0.8385, 0.4991, 0.9367], ["O", 0.0425, 0.877, 0.839], ["Ti", 0.1215, 0.9538, 0.8816], ["O", 0.1881, 0.462, 0.6931], ["O", 0.8195, 0.9041, 0.7058], ["Ti", 0.5188, 0.3284, 0.6753], ["O", 0.4202, 0.4113, 0.7024], ["O", 0.7391, 0.9084, 0.9103], ["Ti", 0.3238, 0.4902, 0.9327], ["O", 0.8639, 0.8804, 0.7953], ["O", 0.7038, 0.5565, 0.7996], ["Ti", 0.3601, 0.5214, 0.6744], ["Ti", 0.9704, 0.3745, 0.843], ["Ti", 0.7416, 0.9501, 0.8122], ["O", 0.3609, 0.4367, 0.8282], ["O", 0.6722, 0.36, 0.649], ["O", 0.8277, 0.683, 0.9562], ["O", 0.6992, 0.4694, 0.6972], ["Ti", 0.535, 0.2294, 0.7669], ["Ti", 0.0159, 0.6866, 0.8444], ["O", 0.1331, 0.1461, 0.8081], ["Ta", 0.8325, 0.5335, 0.7338], ["O", 0.6864, 0.1926, 0.7641], ["O", 0.0764, 0.2962, 0.8507], ["Ti", 0.3222, 0.8521, 0.7316], ["O", 0.9583, 0.878, 0.9039], ["Ti", 0.8419, 0.5133, 0.6684], ["O", 0.4618, 0.465, 0.9614], ["Ti", 0.479, 0.445, 0.7398], ["O", 0.9482, 0.2367, 0.7494], ["Ti", 0.3412, 0.9812, 0.9386], ["O", 0.0487, 0.4118, 0.8002], ["O", 0.9729, 0.4554, 0.6509], ["O", 0.3627, 0.6565, 0.9624], ["Ti", 0.4854, 0.7942, 0.9383], ["O", 0.6723, 0.4465, 0.9121], ["Ti", 0.5026, 0.8455, 0.6697], ["O", 0.0046, 0.636, 0.9184], ["Ti", 0.5851, 0.9917, 0.7651], ["O", 0.6153, 0.3135, 0.8597], ["O", 0.8478, 0.1303, 0.8026], ["Ti", 0.2248, 0.0591, 0.7451], ["O", 0.8628, 0.1719, 0.6482], ["O", 0.1745, 0.3505, 0.6469], ["O", 0.4261, 0.021, 0.7567], ["O", 0.9588, 0.469, 0.9621], ["Ta", 0.501, 0.3392, 0.9354], ["O", 0.6662, 0.8736, 0.6466], ["O", 0.2941, 0.6409, 0.7981], ["O", 0.468, 0.4668, 0.65], ["Ti", 0.8838, 0.287, 0.78], ["Ti", 0.6685, 0.2641, 0.8927], ["O", 0.3806, 0.4773, 0.7666], ["Ti", 0.1224, 0.5946, 0.7827], ["O", 0.633, 0.4105, 0.7492], ["O", 0.6695, 0.3884, 0.963], ["O", 0.8659, 0.1879, 0.9617], ["O", 0.0625, 0.5461, 0.8613], ["O", 0.8702, 0.6977, 0.7508], ["Ti", 0.7331, 0.698, 0.7789], ["O", 0.3719, 0.1736, 0.6499], ["O", 0.4898, 0.9629, 0.9593], ["Ti", 0.3357, 0.0027, 0.6728], ["O", 0.6186, 0.6528, 0.7423], ["Ti", 0.4102, 0.572, 0.8007], ["O", 0.1996, 0.8809, 0.9619], ["O", 0.9561, 0.1901, 0.9082], ["O", 0.8358, 0.3511, 0.917], ["O", 0.9537, 0.5712, 0.7022], ["Ti", 0.833, 0.0062, 0.6684], ["Ta", 0.7943, 0.0701, 0.8865], ["O", 0.9585, 0.1724, 0.6948], ["O", 0.4783, 0.8294, 0.7416], ["O", 0.5956, 0.7239, 0.7997], ["Ti", 0.041, 0.3413, 0.6706], ["O", 0.1578, 0.3601, 0.959], ["Ti", 0.9835, 0.3176, 0.938], ["O", 0.541, 0.2766, 0.8025], ["O", 0.4831, 0.1815, 0.6954], ["O", 0.9634, 0.9825, 0.9604], ["O", 0.9545, 0.9815, 0.6487], ["O", 0.061, 0.678, 0.8064], ["Ti", 0.0554, 0.9618, 0.8045], ["O", 0.2402, 0.9649, 0.7139], ["O", 0.5071, 0.1852, 0.9158], ["O", 0.8642, 0.6564, 0.6483], ["Ti", 0.2105, 0.2619, 0.8396], ["O", 0.8347, 0.5791, 0.8486], ["O", 0.2452, 0.0071, 0.9093], ["Ti", 0.6972, 0.4154, 0.8272], ["O", 0.8251, 0.2508, 0.8658], ["O", 0.7757, 0.97, 0.8505], ["Ta", 0.8401, 0.848, 0.9366], ["O", 0.3551, 0.8462, 0.6923], ["O", 0.1651, 0.9478, 0.7771], ["Ti", 0.1564, 0.6588, 0.9013], ["O", 0.9189, 0.4675, 0.7599], ["O", 0.3269, 0.8085, 0.9183], ["O", 0.8165, 0.3595, 0.8163], ["O", 0.3826, 0.1709, 0.9608], ["O", 0.1693, 0.5025, 0.915], ["O", 0.3679, 0.3684, 0.914], ["Ti", 0.6353, 0.815, 0.7215], ["O", 0.7361, 0.9626, 0.7519], ["O", 0.1863, 0.7013, 0.7484], ["O", 0.3684, 0.6618, 0.6482]]}, "definitions": "The barrier for holes is the channel's valence edge less the insulator's, and that for electrons is the insulator's conduction edge less the channel's. By our own rule, the glass's valence edge passes over one filled level for every 20 anions, which in oxides usually puts it 0.2 to 0.7 eV under the highest, and with nitrogen can put it further. Its conduction edge passes over up to as many empty levels that are spread over fewer than ten atoms.", "run_times": ["r²SCAN and HSE06 on the channel's crystal (4 atoms): 11 s on 16 vCPUs (Intel Xeon).", "melt, quench and vibrations of the glass with PET-MAD, 6 runs (107 atoms): 2,342 to 2,543 s each on 4 vCPUs (AMD EPYC).", "r²SCAN relaxation of the glass in the DFT code, 6 runs (107 atoms): 296 to 766 s each on 16 vCPUs (AMD EPYC).", "levels of the glass in the DFT code, once with HSE06 and twice with dielectric-dependent PBE0, 6 runs (107 atoms): 340 to 568 s each on 16 vCPUs (AMD EPYC, Intel Xeon).", "melt and quench of the insulator on the channel with PET-MAD, 10 runs (287 atoms): 1,378 to 2,282 s each on 16 vCPUs (AMD EPYC).", "r²SCAN relaxation of the stack in the DFT code, 10 runs (377 atoms): 368 to 902 s each on 16 vCPUs (AMD EPYC, Intel Xeon)."]}